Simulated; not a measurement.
{"formula": "LaAgIn2", "space_group": "Cmcm", "property": "orbital make-up of the electronic states", "method": {"name": "r²SCAN, with Löwdin's projections of the states", "program": "our DFT code", "known_error": "In our tests on 61 crystals, our DFT code and VASP agreed within 0.05 eV on a centre and 1 point on a share nine times in ten, but another choice of orbitals often changes a share by 10 to 60% of itself, and typically moves a centre by 0.1 eV, or by 0.3 for an early metal's d and 0.7 for a metal's p."}, "notes": ["Our DFT code projects the states on free atoms' orbitals, made orthogonal by Löwdin's method, and our own script averages over energy, so counts and shares are approximate.", "A shell's centre is the mean energy of the middle 80% of its filled states, over all its element's atoms, and its marks are the means around their 10% and 90% points. Its count includes its share of the bonds, so a formally empty shell has one too.", "Energies are from the Fermi level, and states are counted down to −12 eV, or −17 for La 5d, In 5s and In 5p. A shell may have gaps between its marks, so its centre is a mean and needn't be a level. Weight in a distant band can pull a mark far out, and the centre too.", "Densities of states are of both spins, and are converged to about 5%, except beside narrow peaks and in dips. Those at the Fermi level are averaged over about 0.1 eV, so beside a steep edge they take in its tail.", "The rest of the states lies in shells that aren't named, such as most elements' outer s, or in no orbital, as between the atoms. Most metals' empty p shells aren't projected on, so their neighbours' counts and shares take in part of that weight.", "The d shell of La is wide enough to take in part of the neighbours' states, so its weight in the filled states and at the Fermi level can be too high.", "The f shell of La is empty in the free atom, so its count is mixed in from other states, and its weight in the filled states and at the Fermi level depends much on the projection.", "These states are calculated without spin–orbit coupling, which would split In 5p."], "caution": "The crystal's structure or ground state is in some doubt; see the notes after the results.", "structure": {"cell": {"a": 4.298, "b": 20.859, "c": 4.673}, "sites": [["La", "4c", 0, 0.107, 0.25], ["Ag", "4c", 0, 0.334, 0.25], ["In", "4c", 0, 0.4639, 0.25], ["In", "4c", 0, 0.7458, 0.25]], "relaxed_in": "r²SCAN", "starting_structure": "a calculated one from the Alexandria database"}, "values": {"filled_shells": {"La 5d": {"electrons_per_atom": 2.0, "centre_eV": -1.85, "lower_mark_eV": -5.8, "upper_mark_eV": -0.2}, "La 4f": {"electrons_per_atom": 0.1, "centre_eV": -1.3, "lower_mark_eV": -4.6, "upper_mark_eV": -0.2}, "Ag 4d": {"electrons_per_atom": 9.7, "centre_eV": -5.22, "lower_mark_eV": -5.8, "upper_mark_eV": -4.5}, "In 5s": {"electrons_per_atom": 1.1, "centre_eV": -5.71, "lower_mark_eV": -7.9, "upper_mark_eV": -2.1}, "In 5p": {"electrons_per_atom": 2.3, "centre_eV": -2.32, "lower_mark_eV": -6.2, "upper_mark_eV": -0.4}}, "states_at_the_fermi_level_per_eV_per_atom": 0.56, "mean_states_per_eV_per_atom_in_ranges_from_the_fermi_level": {"−1.5 to 0 eV": 0.62, "−0.3 to 0 eV": 0.59, "0 to 0.3 eV": 0.56, "0 to 1.5 eV": 0.56}, "shares_at_the_fermi_level_percent": {"La 5d": 46, "In 5p": 40, "La 4f": 4, "Ag 4d": 3, "In 5s": 2, "the rest": 5}, "states_at_the_fermi_level_per_eV_per_atom_of_its_element": {"La 5d": 1.01, "La 4f": 0.083, "Ag 4d": 0.072, "In 5s": 0.026, "In 5p": 0.45}}, "ground_state": {"method": "r²SCAN", "program": "our DFT code", "energy_above_hull_meV_per_atom": 16, "magnetic_order": "none"}, "notes_on_the_results": {"notes": ["Within 1.5 eV of the Fermi level the density of states, per eV and atom and averaged over about 0.1 eV, is highest (2.09) at the upper end of that range. Within 1.5 eV of the Fermi level it is lowest (0.31) at +1.10 eV.", "The remaining notes are on the crystal's structure and ground state.", "Another structure of this formula, one from Alexandria in space group Cmcm too but with its atoms arranged differently, lies 10 meV per atom below the crystal."]}, "run_times": {"this_property": ["Our DFT code, r²SCAN single point with density of states (8 atoms, 648 k-points, 3,584-point k-mesh for the density of states): 35 s on 16 vCPUs (AMD EPYC)."]}}